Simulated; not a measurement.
{"reaction": "Zr(MeCp)2Me(OMe) → Zr(MeCp)2(OMe) + Me", "what": "Loss of Me from methoxo(methyl)bis(methylcyclopentadienyl)zirconium as a radical, in the gas", "ligands": {"MeCp": "methylcyclopentadienyl", "Me": "methyl", "OMe": "methoxo"}, "about": "Each species is calculated as one uncharged molecule in vacuum, in its lowest form found, whatever its form in a real solid, liquid or vapour. Molecules are chosen to fill series, and some have never been made.", "method": {"program": "The DFT code, in Gaussian basis sets, with all electrons and scalar relativity (X2C).", "structures": "Shapes, conformers and spins were searched with the learned potential OrbMol-v2. The lowest few of each spin were then relaxed in PBE0-D3(BJ), which also gave the harmonic vibrations. That used x2c-TZVPPall on C and H, and the energies' basis on other atoms.", "energies": "Single points on those structures, each with a search for lower electronic states, in x2c-TZVPPall (quadruple zeta from K on) with added diffuse functions, and with no counterpoise correction. Open shells are unrestricted, and so is a singlet where that lowers it. Each species has the spin that is lowest in ωB97M-V, which is the main method. ωB97M(2) is a double hybrid. Its second-order term can fail badly for a partly filled d shell, above all in the first row.", "thermal_terms": "An ideal gas at 1 bar, of rigid rotors with PBE0-D3(BJ)'s unscaled harmonic vibrations. The entropy of modes under about 100 cm⁻¹ is damped by Grimme's formula. Only one conformer counts, so entropies and free energies of floppy molecules are rough. All the methods share these terms, and the spin–orbit shift.", "charges_and_bond_orders": "Intrinsic charges and spin populations come from the DFT code's own form of intrinsic atomic orbitals, and bond orders are Wiberg–Mayer indices in similar orbitals.", "spin_orbit_coupling": "Its shift is that of self-consistent two-component PBE0, in a triple-zeta basis with spin–orbit core potentials on heavy atoms. A light degenerate radical has its first-order lowering instead, and a free F, Cl or Br atom has its hydride's shift plus that lowering (an atom's from the DFT code's built-in PBE atom)."}, "check_against_measurements": "This reaction counts as unchecked, as the check had too few cases like it. On 30 measured transition metals' bond enthalpies (nearly all to F, Cl or methyl, and none of them to Zr or Hf), ωB97M-V is off by a mean of 18 kJ/mol (4.8%), and passes the marks that were set beforehand.", "check_of_the_search": "Of 139 random reactions that were searched again, with 2.5 times the effort and other random starts, 0 of 263 species and 2 of 32 saddles came out over 4 kJ/mol lower. The largest fall in a barrier was 41 kJ/mol (13%). The reaction enthalpies moved by a mean of 0.1 kJ/mol (0.04%). That leaves out 1 whose repeat hadn't ended.", "products_less_reactants": {"enthalpy_at_298_K_kJ_per_mol": {"ωB97M-V": 252.5, "PBE0-D3(BJ)": 239.4, "r²SCAN-D4": 229.7, "ωB97M(2)": 254.4}, "agreement": "The 4 values agree on its sign. They span 25 kJ/mol, or 10% of ωB97M-V's.", "its_parts_kJ_per_mol": {"ωB97M-V electronic energy": 265.0, "spin–orbit shift": 0.0, "PBE0-D3(BJ) zero-point energy": -17.4, "heating to 298 K": 4.9}, "PBE0-D3(BJ)_entropy_at_298_K_J_per_mol_K": 168, "ωB97M-V_Gibbs_energy_at_1_bar_kJ_per_mol": {"298 K": 203, "500 K": 169, "700 K": 136}, "D3(BJ)_dispersion's_part_of_PBE0's_value_kJ_per_mol": 16.8}, "the_broken_bond_in_PBE0-D3(BJ)": {"ligand": "Me", "distances_Å": {"Zr–C": 2.281}, "bond_order": 0.82, "relaxed_force_constant_N_per_m": 157, "ligand's_intrinsic_charge_e": -0.38, "ligand's_Bader_charge_e": -0.54, "electronic_energy_to_part_the_unrelaxed_fragments_kJ_per_mol": 315, "their_relaxation_afterwards_kJ_per_mol": {"the rest": -25, "the ligand": -38}}, "ceilings_on_the_rate": {"method": "A rough ceiling, as no path was searched: the equilibrium constant, times the rate at which the two products would rejoin if every collision of hard spheres 5 Å across did so, and at most kT/h. A barrier to rejoining, a change of spin or the need to line up makes the real rate lower, perhaps by powers of ten. It's the forward rate alone, in the high-pressure limit, so a small molecule at a reactor's pressure can be far slower, and a surface far faster. The rates aren't checked against measurements, and an error of 10 kJ/mol changes one 8-fold at 300 °C. The methods share their entropies, whose error can be tenfold too, and isn't in the spread.", "200 °C": {"log10_of_the_rate_per_s": {"ωB97M-V": -9.2, "PBE0-D3(BJ)": -7.7, "r²SCAN-D4": -6.6, "ωB97M(2)": -9.4}, "spread_across_methods_in_powers_of_ten": 2.7, "in_ωB97M-V": {"set_by": "the products' parting", "ΔH_kJ_per_mol": 252, "log10_of_the_prefactor_of_exp(−ΔH/RT)_per_s": 18.7}}, "300 °C": {"log10_of_the_rate_per_s": {"ωB97M-V": -4.4, "PBE0-D3(BJ)": -3.2, "r²SCAN-D4": -2.3, "ωB97M(2)": -4.5}, "spread_across_methods_in_powers_of_ten": 2.2, "in_ωB97M-V": {"set_by": "the products' parting", "ΔH_kJ_per_mol": 251, "log10_of_the_prefactor_of_exp(−ΔH/RT)_per_s": 18.6}}, "400 °C": {"log10_of_the_rate_per_s": {"ωB97M-V": -1.0, "PBE0-D3(BJ)": 0.0, "r²SCAN-D4": 0.8, "ωB97M(2)": -1.2}, "spread_across_methods_in_powers_of_ten": 1.9, "in_ωB97M-V": {"set_by": "the products' parting", "ΔH_kJ_per_mol": 251, "log10_of_the_prefactor_of_exp(−ΔH/RT)_per_s": 18.4}}}, "species": [{"species": "Zr(MeCp)2Me(OMe)", "name": "methoxo(methyl)bis(methylcyclopentadienyl)zirconium", "formula": "C14H20OZr", "spin": "singlet", "starts_relaxed": {"by the learned potential": 32, "by DFT, until clearly higher": 2}, "in_PBE0-D3(BJ)": {"bonds_to_the_centre": [{"ligand": "MeCp", "count": 1, "binds": "by 5 of its 5 possible donor atoms", "distances_Å": {"Zr–C": [2.515, 2.541, 2.551, 2.553, 2.57]}, "sum_of_those_bonds'_orders": 1.12, "ligand's_intrinsic_charge_e": -0.31}, {"ligand": "MeCp", "count": 1, "binds": "by 5 of its 5 possible donor atoms", "distances_Å": {"Zr–C": [2.51, 2.522, 2.533, 2.543, 2.562]}, "sum_of_those_bonds'_orders": 1.15, "ligand's_intrinsic_charge_e": -0.29}, {"ligand": "Me", "count": 1, "distances_Å": {"Zr–C": 2.281}, "bond_order": 0.82, "relaxed_force_constant_N_per_m": 157, "ligand's_intrinsic_charge_e": -0.38}, {"ligand": "OMe", "count": 1, "distances_Å": {"Zr–O": 1.939}, "bond_order": 0.98, "relaxed_force_constant_N_per_m": 307, "ligand's_intrinsic_charge_e": -0.36}], "angles_degrees": {"C–Zr–MeCp": [103], "C–Zr–O": [98], "MeCp–Zr–MeCp": [130], "MeCp–Zr–O": [108, 109]}, "centre's_charge_e": {"intrinsic": 1.34, "Bader": 2.21}, "dipole_moment_D": 1.72, "highest_filled_level_eV": -6.19, "orbital_gap_eV": 5.75, "zero_point_energy_kJ_per_mol": 790.4, "entropy_at_298_K_J_per_mol_K": 577, "strongest_harmonic_infrared_bands_[cm⁻¹,km/mol]": [[807, 157], [821, 82], [1215, 386], [2982, 122], [3051, 101]], "atoms_Å": "Zr 0.000 0.000 0.000; C -1.431 -0.996 -1.813; C -2.045 -1.429 -0.616; C -3.398 -1.047 -0.125; C -1.136 -2.287 0.027; C 0.014 -2.426 -0.788; C -0.175 -1.641 -1.933; H -1.876 -0.330 -2.538; H -3.427 -1.022 0.964; H -4.147 -1.767 -0.466; H -3.692 -0.063 -0.493; H -1.287 -2.750 0.991; H 0.884 -3.021 -0.556; H 0.518 -1.530 -2.752; C 0.318 2.400 -0.744; C 1.297 2.195 0.251; C 1.376 2.875 1.575; C 2.206 1.238 -0.252; C 1.796 0.862 -1.546; C 0.619 1.578 -1.851; H -0.534 3.058 -0.658; H 2.086 3.707 1.542; H 1.710 2.190 2.356; H 0.408 3.277 1.873; H 3.069 0.859 0.273; H 2.295 0.152 -2.186; H 0.056 1.518 -2.769; C 1.390 -0.980 1.521; H 1.765 -0.230 2.225; H 0.830 -1.722 2.096; H 2.258 -1.485 1.087; C -2.056 1.685 1.907; O -1.277 0.758 1.247; H -1.771 1.747 2.964; H -3.118 1.415 1.863; H -1.949 2.688 1.473"}}, {"species": "Zr(MeCp)2(OMe)", "name": "methoxobis(methylcyclopentadienyl)zirconium", "formula": "C13H17OZr", "spin": "doublet", "⟨S²⟩_in_ωB97M-V": 0.752, "starts_relaxed": {"by the learned potential": 32, "by DFT, until clearly higher": 2}, "in_PBE0-D3(BJ)": {"bonds_to_the_centre": [{"ligand": "MeCp", "count": 1, "binds": "by 5 of its 5 possible donor atoms", "distances_Å": {"Zr–C": [2.472, 2.486, 2.503, 2.551, 2.573]}, "sum_of_those_bonds'_orders": 1.2, "ligand's_intrinsic_charge_e": -0.36}, {"ligand": "MeCp", "count": 1, "binds": "by 5 of its 5 possible donor atoms", "distances_Å": {"Zr–C": [2.486, 2.487, 2.495, 2.523, 2.543]}, "sum_of_those_bonds'_orders": 1.23, "ligand's_intrinsic_charge_e": -0.35}, {"ligand": "OMe", "count": 1, "distances_Å": {"Zr–O": 1.945}, "bond_order": 0.97, "relaxed_force_constant_N_per_m": 296, "ligand's_intrinsic_charge_e": -0.38}], "angles_degrees": {"MeCp–Zr–MeCp": [133], "MeCp–Zr–O": [111, 116]}, "centre's_charge_e": {"intrinsic": 1.09, "Bader": 1.86}, "centre's_intrinsic_spin_population": 0.94, "dipole_moment_D": 0.68, "highest_filled_level_eV": -4.1, "orbital_gap_eV": 3.09, "zero_point_energy_kJ_per_mol": 694.8, "entropy_at_298_K_J_per_mol_K": 550, "strongest_harmonic_infrared_bands_[cm⁻¹,km/mol]": [[480, 66], [782, 89], [1216, 441], [2979, 144], [3047, 107]], "atoms_Å": "Zr 0.000 0.000 0.000; C 2.322 0.921 -0.516; C 2.364 0.566 0.846; C 2.631 1.476 1.997; C 2.173 -0.835 0.920; C 2.041 -1.337 -0.394; C 2.111 -0.247 -1.290; H 2.425 1.923 -0.906; H 2.144 1.120 2.906; H 2.281 2.490 1.801; H 3.704 1.535 2.200; H 2.167 -1.418 1.829; H 1.859 -2.367 -0.662; H 2.064 -0.297 -2.367; C -0.919 1.806 1.455; C -2.057 1.063 1.053; C -2.950 0.273 1.948; C -2.185 1.214 -0.339; C -1.145 2.052 -0.811; C -0.378 2.438 0.311; H -0.567 1.915 2.470; H -2.398 -0.146 2.791; H -3.421 -0.552 1.412; H -3.746 0.903 2.354; H -2.933 0.731 -0.951; H -1.001 2.378 -1.829; H 0.479 3.092 0.296; C -2.030 -2.559 -0.401; O -1.010 -1.647 -0.227; H -1.792 -3.267 -1.204; H -2.199 -3.138 0.515; H -2.975 -2.064 -0.664"}}, {"species": "Me", "name": "methyl radical", "formula": "CH3", "smiles": "[CH3]", "spin": "doublet", "⟨S²⟩_in_ωB97M-V": 0.753}], "run_times": ["search over shapes, conformers and spins, with the learned potential OrbMol-v2, 3 runs (4 to 36 atoms): 14 to 282 s each on 4 vCPUs (AMD EPYC).", "PBE0-D3(BJ) relaxations and vibrations, in the DFT code, 2 runs (32 to 36 atoms): 672 to 1,025 s each on 16 vCPUs (AMD EPYC).", "single points in four functionals, with PBE0's charges and bond orders, in the DFT code, 2 runs (32 to 36 atoms): 350 to 439 s each on 16 vCPUs (AMD EPYC).", "PBE0-D3(BJ) relaxations and vibrations, in the DFT code (4 atoms): 14 s on 4 vCPUs (Intel Xeon).", "single points in four functionals, with PBE0's charges and bond orders, in the DFT code (4 atoms): 15 s on 4 vCPUs (AMD EPYC).", "PBE0 single points without and with spin–orbit coupling, in the DFT code, 2 runs (32 to 36 atoms): 46 to 243 s each on 16 vCPUs (AMD EPYC).", "PBE0 single points without and with spin–orbit coupling, in the DFT code (4 atoms): 3 s on 4 vCPUs (AMD EPYC).", "PBE0-D3(BJ) single points of the two unrelaxed fragments, in the DFT code (32 atoms): 33 s on 16 vCPUs (AMD EPYC)."]}